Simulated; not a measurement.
{"formula": "Cs2IBr", "space_group": "R-3m", "property": "refractive index and optical absorption", "method": {"name": "r²SCAN with spin–orbit coupling, by independent particles, with the shift that would give HSE06's gap without the coupling, and without excitons, local fields or phonons", "program": "dft", "known_error": "In our tests it missed 15 measured gaps of compounds of Tl, Pb or Bi by 0.4 eV on average, mostly too low, and eight refractive indices were 4% too high."}, "notes": ["Each transition is smeared by 0.1 eV, which limits how well an onset is placed.", "The onsets rest on HSE06's gap, which is too narrow in such halides, and leave out excitons, which lower a real edge and so take back part of that error. In our tests on five, that gap lay from 1.5 eV under the measured edge of absorption to 0.3 above it.", "The remaining notes are on the crystal's structure and ground state.", "The gap of a halide in r²SCAN+rVV10 is typically 25 to 35% too narrow, by our tests.", "With spin–orbit coupling a gap in r²SCAN+rVV10 is usually too narrow, so it needn't be nearer the real one than the gap without."], "structure": {"cell": {"a": 5.262, "c": 25.794}, "sites": [["Cs", "6c", 0, 0, 0.244], ["I", "3a", 0, 0, 0], ["Br", "3b", 0, 0, 0.5]], "relaxed_in": "r²SCAN+rVV10", "starting_structure": "a calculated one from the Alexandria database"}, "values": {"refractive_index_at_long_wavelengths": 1.67, "electronic_permittivity": 2.78, "refractive_index_at_589_nm": 1.7, "birefringence_at_long_wavelengths": 0.003, "birefringence_at_589_nm": 0.004, "abbe_number": 30, "onset_of_direct_absorption_at_1_per_μm_eV": 4.82, "onset_above_band_gap_eV": 0.11, "onset_of_direct_absorption_at_10_per_μm_eV": 5.46, "direct_absorption_at_589_nm_per_μm": 0, "efficiency_of_an_ideal_solar_cell_0.5_μm_thick_by_direct_absorption_percent": 0.0}, "ground_state": {"method": "r²SCAN+rVV10", "program": "dft", "energy_above_hull_meV_per_atom": 45, "magnetic_order": "none"}, "notes_on_the_results": {"notes": ["Every transition is moved up by 0.45 eV, which without the coupling would make the least direct gap 5.00 eV, as in HSE06. The coupling narrows r²SCAN's least direct gap by 0.29 eV, to 4.26 eV, which the shift makes 4.71 eV. It narrows r²SCAN's band gap by 0.29 eV, and the same change turns the 5.00 eV in HSE06 into 4.71 eV.", "Some polarisation reaches 1 per μm at 4.78 eV, and at 4.87 eV all of them do, a spread of 0.09 eV. By axis, it is first reached at 4.78 eV across c and 4.87 eV along c.", "Up to 12 eV, the mean ε₂, smoothed by 0.1 eV, has a peak of 3.6 at 8.3 eV.", "Without the coupling, by the same functional and shift, absorption would reach 1 per μm at 5.06 eV, which is 0.06 eV above its band gap of 5.00 eV; the spread between polarisations would be 0.14 eV; the index at 589 nm would be 1.70; the Abbe number would be 30.6; a film's efficiency would be 0.0%."]}, "run_times": {"this_property": ["r²SCAN single point, 2 runs (4 atoms): 6 s (49 k-points) and 8 s (196 k-points) on 4 vCPUs (Intel Xeon).", "r²SCAN single point with band energies, 2 runs (4 atoms, 49 k-points): 7 s (bands at 3 k-points) and 14 s (bands at 35 k-points) on 4 vCPUs (Intel Xeon).", "HSE06 single point with band energies (4 atoms, 36 k-points, bands at 2 k-points): 7 s on 16 vCPUs (Intel Xeon).", "r²SCAN+SOC single point with band energies (4 atoms, 49 k-points, with a search for the band edges over many further k-points): 14 s on 16 vCPUs (Intel Xeon).", "r²SCAN+SOC single point with independent-particle optics (4 atoms, 64 k-points, 8,000-point k-mesh for the optics, 110 bands): 7.8 min on 16 vCPUs (Intel Xeon).", "r²SCAN single point with independent-particle optics (4 atoms, 64 k-points, 8,000-point k-mesh for the optics, 55 bands): 38 s on 16 vCPUs (Intel Xeon).", "r²SCAN single point with independent-particle optics (4 atoms, 108 k-points, 55 bands, k·p interpolation between the k-points): 24 s on 4 vCPUs (Intel Xeon).", "Together these used 2.4 vCPU-hours."]}}